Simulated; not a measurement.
{"formula": "CaIn2O4", "space_group": "Fd-3m", "property": "point defect", "of": {"defect": "Sn on In's site"}, "method": {"name": "r²SCAN supercell at one k-point, searched from several starting structures in PBEsol, corrected for its size, and set against HSE06's band edges", "program": "VASP 6.6.1, with our DFT code for the band edges and the permittivity, and pydefect 0.10.1 for the correction", "known_error": "Twenty donors' levels were 0.15 eV from measured ones on average, but the seven deeper than 0.1 eV were 0.4 off and the worst 1.4; formation energies were 0.5 eV off for Schottky and Frenkel pairs, nearly all in halides, and a like calculation of neutral oxygen vacancies was 0.8 eV off."}, "notes": ["Charges from +1 to −1 were calculated, in a supercell of 84 atoms whose images lie 11.4 Å apart. There, at one mean-value k-point, away from Γ, VASP relaxed ten defect structures with PBEsol, and then, with r²SCAN, the best at each charge that the defect held. A relaxation stops, often at its first step in the second functional, once it is predicted to gain under 4 meV more in the first or 8 meV in the second, and that gain is counted. One that runs out of steps may have up to 50 meV left. The size correction (after Kumagai and Oba) uses a static permittivity of 9.3.", "The remaining notes are on the crystal's structure and ground state.", "The gap in r²SCAN is typically 20 to 30% too narrow, by our tests."], "caution": "Some of these results are doubtful; see the notes after them.", "structure": {"origin_choice": 2, "cell": {"a": 9.28}, "sites": [["Ca", "8a", 0.125, 0.125, 0.125], ["In", "16d", 0.5, 0.5, 0.5], ["O", "32e", 0.264, 0.264, 0.264]], "relaxed_in": "r²SCAN", "starting_structure": "a calculated one from the Materials Project"}, "values": {"host_band_gap_eV": 3.56, "stable_charges": [1, 0], "transition_levels": [{"charges": "+1/0", "above_valence_band_eV": 3.51, "below_conduction_band_eV": 0.05, "kind": "shallow donor"}], "formation_energy_with_fermi_level_at_valence_band_top_eV": {"+1": -2.8, "0": 0.71}, "formation_energy_with_fermi_level_in_mid_gap_eV": -1.02, "growth_for_these_energies": {"favours_the_defect": "most", "chemical_potentials_from_elements_at_0_K_eV": {"Sn": -0.02, "In": -0.03}, "in_equilibrium_with": ["solid In₂O₃ from the Materials Project", "solid InO from Alexandria", "solid Ca₂SnO₄ from the Materials Project"]}}, "ground_state": {"method": "r²SCAN", "program": "our DFT code", "energy_above_hull_meV_per_atom": 16, "magnetic_order": "none"}, "notes_on_the_results": {"notes": ["Aligned by the mean electrostatic potential, HSE06's valence-band top lies 0.69 eV below r²SCAN's, and its conduction-band bottom 0.23 eV above r²SCAN's, whose gap is 2.64 eV with the supercell's settings. Unless it is said below, a deep level stays put while those edges move, so its depth changes by that edge's shift.", "The level (+1/0) is shallow: no deeper state of its electron was found by a search that began in PBEsol, and a hydrogen-like model with a calculated band mass of 0.32 free-electron masses binds it by roughly 0.05 eV.", "At a charge of +1, it has 6 O at 2.09 Å, where In had 6 O at 2.20 Å.", "At a charge of −1 the extra electrons spread widely from each of the search's usual starting structures that settled in PBEsol, whose conduction band lies too low. So three distorted starting structures were relaxed again at a k-point where that band lies 0.86 eV higher. The lowest structure that kept those electrons localised was relaxed in r²SCAN at the usual k-point, and kept them there too.", "With the Fermi level at the valence-band top, the formation energy is 5.69 eV at a charge of −1. By these runs that charge is never stable, and in a larger cell the defect may not keep it.", "O₂ is taken as no richer than at 1000 K and 1 bar, and all else is at 0 K. With the Fermi level less than 2.80 eV above the valence-band top its energy is below zero, so it would form until it had pushed the Fermi level back.", "Only the nearest neighbours are listed, so longer bonds may be left out. HSE06 often makes so wide a gap too narrow, by a few tenths of an eV or, in the widest, by over 2 eV, so levels may lie further from one edge or both than is given, and one just inside the true gap may be missed. The edges' error also passes into the formation energies of charged states, and of those with a shallow or localised carrier.", "The remaining notes are on the crystal's structure and ground state.", "The crystal lies 16 meV per atom above another structure of this formula, one built by analogy with a form of SrIn₂O₄, in space group Pnma."]}, "run_times": {"this_property": ["Our DFT code, r²SCAN single point (14 atoms, 4×4×4 k-mesh): 6 s on 4 vCPUs (Intel Xeon).", "Our DFT code, HSE06 single point with band energies (14 atoms, 4×4×4 k-mesh, bands at 1 k-point): 21 s on 16 vCPUs (Intel Xeon).", "Our DFT code, r²SCAN single point with band energies (14 atoms, 5×5×5 k-mesh, bands at 4 k-points): 4 s on 4 vCPUs (Intel Xeon 6975P-C).", "Our DFT code, r²SCAN DFPT Γ-point phonons, permittivity and Born charges with their ground state (14 atoms, 4×4×4 k-mesh, further k-points of its own for the field's response): 55 s on 4 vCPUs (Intel Xeon 6975P-C).", "pydefect, finite-size charge corrections, 13 runs: 2 to 4 s each on 4 vCPUs (AMD EPYC), summing to 40 s.", "Its runs, timed or not, include those on the perfect crystal, and any on an element, but not those behind its hull of competing phases."]}}